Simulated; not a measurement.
{"conductor": "Ru (hcp)", "grain_boundary": "asymmetric 25.3° tilt boundary about [0001], (1 -1 0 0)/(7 -4 -3 0)", "series": ["Asymmetric tilt boundaries about [0001] in Ru (hcp)"], "method_of_the_energies": "Plane-wave PAW DFT in our DFT code, at 0 K, without vibrations or spin–orbit coupling. The periodic cell has 508 atoms, and two boundaries about 25 Å apart, which an inversion makes alike. r²SCAN relaxed its atoms (to 0.015 eV/Å, on a coarser mesh, and without the program's test for saddles) and its third vector. The energies are single points on a mesh of 14 k-points in the whole zone, in a single layer along the normal, with a Gaussian smearing of 0.15 eV extrapolated to none, and with the search for lower electronic states on. Those in PBEsol and RPBE are on r²SCAN's structures, scaled evenly to each method's own bulk volume. The plane waves fade out smoothly around 450 eV in r²SCAN, 450 eV in PBEsol and 450 eV in RPBE. The boundary's energy is the excess over the perfect crystal, strained as each grain is, on the same k-points in the plane, so that much of their error cancels.", "method_of_the_resistance": "Landauer transmission at zero bias between two semi-infinite perfect crystals, from plane-wave PAW DFT in our DFT code, in r²SCAN, PBEsol and LAK (the meta-GGA of Lebeda, Aschebrock and Kümmel), all on one structure. The junction's potential comes from a slab of 566 atoms, with about 15 Å or more of each crystal, k-points that span 38 Å or more, a Gaussian smearing of 0.1 eV and no search for lower electronic states. Each crystal's potential comes from a bulk run of its own. The plane waves fade out smoothly around 450 eV in r²SCAN, 360 eV in PBEsol and 570 eV in LAK. The conductance per area, G, is averaged over the electrons' energies at 300 K, with the atoms at rest, and is summed over 38 inequivalent k-points in r²SCAN, on a fixed mesh of 12×6. With G₁ and G₂ the perfect crystals' ballistic conductances, the specific resistance is 1/G − (1/G₁ + 1/G₂)/2, a formula that takes the arriving electrons' directions to be randomised. 1 fΩ m² is 10⁻¹⁵ Ω m². The junction is one boundary of the periodic cell, cut midway to the next on each side, and not relaxed again. The program's second, refined self-consistent run was left out.", "structure_found_by": "Learned potentials only proposed the structures. 2 independent searches, and one more from their best, made 1,124 trials on the learned NEP89 and PET-MAD-XS, many with annealing, that varied the grains' slide and the boundary's number of atoms. The learned PET-MAD ranked the best. r²SCAN relaxed 5 candidates, and this is the lowest that ended soundly, as the relaxation's mesh ranked them. No larger repeat was tried, and the search kept the boundary to a layer about 10 Å thick.", "tests": "These tests began from our usual meshes, which have a single layer of k-points along the normal. We tested one randomly drawn high-angle boundary in each of nine conductors, in r²SCAN. Grains about 1.7 times as thick changed the energy by at most 3%. Outside MoSi2, they changed the resistance by 4% in Cu and by under 2% in the rest. In six, 18 Å of each crystal in place of 11, and a finer sum over k-points, each changed the resistance by under 1%. MoSi2's changed by 7% with a longer slab and by 2% with a finer sum. Searches twice as long, from other seeds, changed the energy by at most 1.9% for eight boundaries in elemental metals and eight in compounds, but two of their resistances by 5 and 9%. For one boundary each in CoAl, RhAl, IrAl, NiSi and NiSi2, 22 Å of each crystal in place of 15 changed the resistance by at most 0.4%, though a crystal's potential had strayed by up to 0.5 eV. On 15 ordered grain boundaries in 11 conductors, 25 Å of each crystal in the slab changed the resistance by at most 0.5%. As a second code, SIESTA with TBtrans repeated 21 of our smaller general boundaries and faults in PBEsol, on the same structures and by the same formula. Of those, 9 had guests, and all were drawn at random. Our DFT code's whole resistance differed from SIESTA's by a median 0.9%, and by at most 19%.", "lab_check": "This method missed its lab check. As a share of what measured polycrystals show for each boundary crossed, which is itself uncertain by up to twofold, the median resistance of three to five clean general boundaries was about 110% in Al, 30% in Cu and 30% in Ni. Against less certain measurements it was about 110% in Ag, 50% in Au and 90% in Mo. In Zn the search gave too few boundaries to compare. Earlier studies by this method missed too, as real boundaries in bulk metals resisted more than the calculated ones. These energies haven't been compared with measurements.", "geometry": {"chosen": "As one of a series of tilts about [0001], with unlike planes on the two sides.", "lower grain": {"plane": "(1 -1 0 0)", "along_x": "[0 0 0 -1]"}, "upper grain": {"plane": "(7 -4 -3 0)", "along_x": "[0 0 0 -1]"}, "disorientation_deg": 25, "that_smallest_equivalent_rotation's_axis_from_the_boundary's_normal_deg": 90, "largest_strain_of_either_grain_in_the_plane_percent": 0.69, "r²SCAN_lattice_constants_A": [2.704, 2.704, 4.262]}, "energy_J_m2": {"r²SCAN": 2.05, "PBEsol": 2.21, "RPBE": 1.88}, "resistance": {"r²SCAN": {"specific_resistance_fOhm_m2": 0.842, "conductance_per_fOhm_m2": 0.6508, "perfect_crystal's_ballistic_conductance_per_fOhm_m2": {"lower grain": 1.4, "upper grain": 1.48}, "percent_of_channels_reflected": {"lower grain": 53.5, "upper grain": 56.0}, "percent_that_must_reflect_for_want_of_a_channel_at_the_same_wavevector_of_this_cell": {"lower grain": 2.0, "upper grain": 7.0}, "change_in_the_resistance_on_every_other_k_point_percent": -0.4}, "PBEsol": {"specific_resistance_fOhm_m2": 0.838, "conductance_per_fOhm_m2": 0.6505, "perfect_crystal's_ballistic_conductance_per_fOhm_m2": {"lower grain": 1.39, "upper grain": 1.47}, "percent_of_channels_reflected": {"lower grain": 53.2, "upper grain": 55.8}, "percent_that_must_reflect_for_want_of_a_channel_at_the_same_wavevector_of_this_cell": {"lower grain": 1.0, "upper grain": 7.0}, "change_in_the_resistance_on_every_other_k_point_percent": -0.8}, "LAK": {"specific_resistance_fOhm_m2": 0.857, "conductance_per_fOhm_m2": 0.645, "perfect_crystal's_ballistic_conductance_per_fOhm_m2": {"lower grain": 1.41, "upper grain": 1.48}, "percent_of_channels_reflected": {"lower grain": 54.2, "upper grain": 56.4}, "percent_that_must_reflect_for_want_of_a_channel_at_the_same_wavevector_of_this_cell": {"lower grain": 2.0, "upper grain": 7.0}, "change_in_the_resistance_on_every_other_k_point_percent": -0.6}}, "its_range_across_methods_as_percent_of_their_mean": 2.3, "resistivity_that_one_such_boundary_across_a_line_every_10_nm_would_add_uOhm_cm": {"r²SCAN": 8.42, "PBEsol": 8.38, "LAK": 8.57}, "resistance_over_that_of_a_wall_that_scatters_every_electron_at_random": {"r²SCAN": 1.2, "PBEsol": 1.2, "LAK": 1.2}, "copper_by_the_same_methods": {"of": "the mean of six asymmetric high-angle grain boundaries", "specific_resistance_fOhm_m2": {"r²SCAN": 0.185, "PBEsol": 0.184, "LAK": 0.19}, "this_one's_over_that": {"r²SCAN": 4.6, "PBEsol": 4.6, "LAK": 4.5}}, "another_form_of_this_boundary": {"about": "In r²SCAN, the next form, as the relaxation's mesh ranked them.", "energy_J_m2": 2.09, "specific_resistance_fOhm_m2": 0.848}, "the_boundary": {"about": "In r²SCAN, against the perfect crystal with as many atoms. An atom is disturbed if its dozen or so nearest neighbours lie, as a root mean square, over 0.26 Å from their places on either side.", "repeat's_area_A2": 139.3, "excess_volume_A3_per_A2": 0.33, "disturbed_atoms_per_nm2": 34.5, "thickness_of_their_layer_A": 6.2, "change_in_pairs_within_3.24_A_per_nm2": {"Ru–Ru": -14.4}, "shortest_distances_A": {"Ru–Ru": {"here": 2.22, "in_the_bulk": 2.64}}, "roomiest_hole's_distance_to_its_atoms_A": {"here": 2.17, "in_the_bulk": 1.89}}, "structure": {"repeat_in_the_plane_A": [[8.5247, 0.0, 0.0], [0.0, 16.3365, 0.0]], "lower_crystal": {"fills_the_heights_below_A": 0.0, "vectors_A": [[0.0, 2.7228, 0.0], [-4.2624, 0.0, 0.0], [0.0, -1.3614, 2.3366]], "atoms_A": [["Ru", 7.459, 4.765, -1.949], ["Ru", 5.328, 4.765, -0.388]]}, "atoms_between_A": [["Ru", 3.196, 11.578, 0.374], ["Ru", 7.458, 11.578, 0.374], ["Ru", 3.197, 8.849, 0.38], ["Ru", 7.459, 8.849, 0.38], ["Ru", 3.197, 14.297, 0.384], ["Ru", 7.46, 14.297, 0.384], ["Ru", 7.459, 3.396, 0.391], ["Ru", 3.197, 3.396, 0.391], ["Ru", 3.197, 0.68, 0.393], ["Ru", 7.459, 0.68, 0.393], ["Ru", 3.197, 6.125, 0.396], ["Ru", 7.459, 6.125, 0.396], ["Ru", 5.328, 11.573, 1.939], ["Ru", 1.066, 11.573, 1.939], ["Ru", 5.328, 8.843, 1.942], ["Ru", 1.066, 8.843, 1.942], ["Ru", 1.065, 14.298, 1.946], ["Ru", 5.328, 14.298, 1.946], ["Ru", 5.328, 3.399, 1.955], ["Ru", 1.066, 3.399, 1.955], ["Ru", 5.328, 6.121, 1.958], ["Ru", 1.066, 6.121, 1.958], ["Ru", 5.329, 0.686, 1.962], ["Ru", 1.066, 0.686, 1.962], ["Ru", 7.459, 12.932, 2.706], ["Ru", 3.197, 12.932, 2.706], ["Ru", 3.197, 10.207, 2.711], ["Ru", 7.459, 10.207, 2.711], ["Ru", 3.197, 15.662, 2.725], ["Ru", 7.459, 15.662, 2.725], ["Ru", 3.197, 7.483, 2.728], ["Ru", 7.459, 7.483, 2.728], ["Ru", 7.459, 4.759, 2.734], ["Ru", 3.197, 4.759, 2.734], ["Ru", 7.459, 2.045, 2.741], ["Ru", 3.197, 2.045, 2.741], ["Ru", 5.328, 10.209, 4.265], ["Ru", 1.066, 10.209, 4.265], ["Ru", 5.328, 12.938, 4.267], ["Ru", 1.066, 12.938, 4.267], ["Ru", 1.066, 15.673, 4.288], ["Ru", 5.328, 15.673, 4.288], ["Ru", 5.328, 7.479, 4.294], ["Ru", 1.066, 7.479, 4.294], ["Ru", 1.066, 4.755, 4.299], ["Ru", 5.328, 4.755, 4.299], ["Ru", 1.066, 2.052, 4.308], ["Ru", 5.328, 2.052, 4.308], ["Ru", 3.197, 11.565, 5.03], ["Ru", 7.459, 11.565, 5.03], ["Ru", 3.197, 8.858, 5.041], ["Ru", 7.459, 8.858, 5.041], ["Ru", 7.459, 14.309, 5.042], ["Ru", 3.197, 14.309, 5.042], ["Ru", 3.197, 6.105, 5.06], ["Ru", 7.459, 6.105, 5.06], ["Ru", 7.46, 0.698, 5.078], ["Ru", 3.197, 0.698, 5.078], ["Ru", 3.197, 3.405, 5.087], ["Ru", 7.459, 3.405, 5.087], ["Ru", 5.329, 14.301, 6.601], ["Ru", 1.067, 14.301, 6.601], ["Ru", 5.328, 8.863, 6.603], ["Ru", 1.066, 8.863, 6.603], ["Ru", 1.066, 11.567, 6.605], ["Ru", 5.328, 11.567, 6.605], ["Ru", 5.328, 6.094, 6.619], ["Ru", 1.066, 6.094, 6.619], ["Ru", 5.328, 0.675, 6.665], ["Ru", 1.066, 0.675, 6.665], ["Ru", 5.328, 3.412, 6.676], ["Ru", 1.066, 3.412, 6.676], ["Ru", 7.459, 12.912, 7.299], ["Ru", 3.197, 12.912, 7.299], ["Ru", 3.197, 7.479, 7.327], ["Ru", 7.459, 7.479, 7.327], ["Ru", 3.197, 15.644, 7.39], ["Ru", 7.459, 15.644, 7.39], ["Ru", 7.46, 10.227, 7.418], ["Ru", 3.198, 10.227, 7.418], ["Ru", 7.459, 2.055, 7.454], ["Ru", 3.197, 2.055, 7.454], ["Ru", 7.459, 4.755, 7.5], ["Ru", 3.196, 4.755, 7.5], ["Ru", 5.328, 7.458, 8.848], ["Ru", 1.066, 7.458, 8.848], ["Ru", 1.067, 12.913, 8.912], ["Ru", 5.329, 12.913, 8.911], ["Ru", 1.066, 15.67, 8.932], ["Ru", 5.328, 15.67, 8.932], ["Ru", 5.328, 10.256, 8.987], ["Ru", 1.066, 10.256, 8.987], ["Ru", 5.328, 2.071, 9.032], ["Ru", 1.065, 2.071, 9.032], ["Ru", 1.064, 4.745, 9.107], ["Ru", 5.326, 4.745, 9.107], ["Ru", 7.462, 14.208, 9.607], ["Ru", 3.199, 14.208, 9.607], ["Ru", 3.197, 8.811, 9.625], ["Ru", 7.459, 8.811, 9.625], ["Ru", 3.197, 6.188, 9.704], ["Ru", 7.459, 6.188, 9.704], ["Ru", 7.459, 0.745, 9.751], ["Ru", 3.197, 0.745, 9.751], ["Ru", 7.461, 11.644, 9.754], ["Ru", 3.199, 11.644, 9.754], ["Ru", 3.196, 3.378, 9.879], ["Ru", 7.458, 3.378, 9.879], ["Ru", 1.066, 8.762, 11.116], ["Ru", 5.329, 8.762, 11.116], ["Ru", 1.066, 0.511, 11.27], ["Ru", 5.328, 0.51, 11.27], ["Ru", 1.065, 6.394, 11.34], ["Ru", 5.327, 6.394, 11.34], ["Ru", 5.328, 11.766, 11.394], ["Ru", 1.066, 11.766, 11.394], ["Ru", 1.067, 3.361, 11.494], ["Ru", 5.329, 3.361, 11.494], ["Ru", 3.195, 15.227, 11.576], ["Ru", 7.458, 15.227, 11.576], ["Ru", 7.46, 10.209, 11.867], ["Ru", 3.198, 10.209, 11.867], ["Ru", 7.458, 5.181, 12.044], ["Ru", 3.195, 5.18, 12.044], ["Ru", 3.198, 1.4, 12.378], ["Ru", 7.46, 1.4, 12.378], ["Ru", 7.459, 12.705, 12.694], ["Ru", 3.197, 12.705, 12.694], ["Ru", 1.065, 14.248, 12.748], ["Ru", 5.327, 14.249, 12.747], ["Ru", 3.194, 7.9, 13.025], ["Ru", 7.456, 7.9, 13.025], ["Ru", 5.327, 9.635, 13.324], ["Ru", 1.065, 9.635, 13.324], ["Ru", 1.063, 4.923, 13.582], ["Ru", 5.326, 4.923, 13.582], ["Ru", 7.457, 3.352, 13.674], ["Ru", 3.194, 3.352, 13.674], ["Ru", 1.066, 0.39, 13.865], ["Ru", 5.328, 0.39, 13.865], ["Ru", 3.198, 15.137, 14.089], ["Ru", 7.46, 15.137, 14.089], ["Ru", 5.328, 12.068, 14.179], ["Ru", 1.066, 12.068, 14.178], ["Ru", 7.458, 10.536, 14.476], ["Ru", 3.195, 10.536, 14.476], ["Ru", 5.328, 7.351, 14.589], ["Ru", 1.066, 7.351, 14.589], ["Ru", 7.459, 5.869, 14.802], ["Ru", 3.196, 5.869, 14.802], ["Ru", 5.328, 2.723, 15.101], ["Ru", 1.066, 2.723, 15.101], ["Ru", 3.197, 1.184, 15.22], ["Ru", 7.459, 1.184, 15.22], ["Ru", 5.329, 14.505, 15.398], ["Ru", 1.067, 14.505, 15.398], ["Ru", 7.458, 12.943, 15.494], ["Ru", 3.196, 12.943, 15.494], ["Ru", 7.458, 8.275, 15.862], ["Ru", 3.196, 8.275, 15.862], ["Ru", 1.065, 9.838, 15.877], ["Ru", 5.327, 9.838, 15.877], ["Ru", 5.327, 5.193, 16.2], ["Ru", 1.065, 5.192, 16.2], ["Ru", 3.195, 3.648, 16.331], ["Ru", 7.458, 3.648, 16.331], ["Ru", 5.328, 0.543, 16.622], ["Ru", 1.066, 0.543, 16.622], ["Ru", 7.459, 15.338, 16.744], ["Ru", 3.197, 15.338, 16.744], ["Ru", 5.328, 12.262, 16.946], ["Ru", 1.066, 12.262, 16.946], ["Ru", 3.197, 10.709, 17.13], ["Ru", 7.459, 10.709, 17.13], ["Ru", 1.066, 7.618, 17.309], ["Ru", 5.328, 7.618, 17.309], ["Ru", 7.459, 6.068, 17.481], ["Ru", 3.196, 6.068, 17.481], ["Ru", 1.066, 2.988, 17.731], ["Ru", 5.328, 2.988, 17.731], ["Ru", 7.459, 1.436, 17.881], ["Ru", 3.197, 1.436, 17.881], ["Ru", 1.066, 14.671, 18.145], ["Ru", 5.329, 14.671, 18.145], ["Ru", 7.459, 13.135, 18.248], ["Ru", 3.197, 13.135, 18.248], ["Ru", 5.329, 10.052, 18.529], ["Ru", 1.066, 10.052, 18.529], ["Ru", 3.196, 8.499, 18.621], ["Ru", 7.458, 8.499, 18.621], ["Ru", 1.066, 5.417, 18.91], ["Ru", 5.328, 5.418, 18.91], ["Ru", 3.197, 3.864, 19.036], ["Ru", 7.459, 3.864, 19.036], ["Ru", 1.067, 0.78, 19.295], ["Ru", 5.329, 0.78, 19.295], ["Ru", 3.196, 15.559, 19.426], ["Ru", 7.459, 15.559, 19.426], ["Ru", 1.066, 12.478, 19.664], ["Ru", 5.328, 12.478, 19.664], ["Ru", 3.197, 10.929, 19.809], ["Ru", 7.459, 10.929, 19.809], ["Ru", 5.329, 7.842, 20.042], ["Ru", 1.067, 7.842, 20.042], ["Ru", 3.197, 6.3, 20.186], ["Ru", 7.459, 6.3, 20.186], ["Ru", 1.067, 3.204, 20.451], ["Ru", 5.329, 3.204, 20.451], ["Ru", 3.197, 1.659, 20.585], ["Ru", 7.459, 1.659, 20.585], ["Ru", 1.067, 14.904, 20.834], ["Ru", 5.329, 14.904, 20.834], ["Ru", 3.197, 13.354, 20.959], ["Ru", 7.459, 13.354, 20.959], ["Ru", 1.066, 10.266, 21.217], ["Ru", 5.329, 10.266, 21.217], ["Ru", 7.46, 8.719, 21.334], ["Ru", 3.197, 8.719, 21.334], ["Ru", 5.329, 5.635, 21.597], ["Ru", 1.067, 5.635, 21.597], ["Ru", 3.197, 4.085, 21.731], ["Ru", 7.459, 4.085, 21.731], ["Ru", 5.329, 0.999, 21.992], ["Ru", 1.067, 0.999, 21.992], ["Ru", 7.46, 15.787, 22.123], ["Ru", 3.198, 15.787, 22.123], ["Ru", 1.067, 12.697, 22.371], ["Ru", 5.329, 12.697, 22.371], ["Ru", 7.46, 11.148, 22.507], ["Ru", 3.197, 11.148, 22.507], ["Ru", 1.067, 8.063, 22.753], ["Ru", 5.329, 8.063, 22.753], ["Ru", 7.46, 6.515, 22.89], ["Ru", 3.198, 6.515, 22.89], ["Ru", 1.067, 3.429, 23.147], ["Ru", 5.329, 3.429, 23.147], ["Ru", 3.198, 1.881, 23.278], ["Ru", 7.46, 1.881, 23.278], ["Ru", 1.067, 15.125, 23.533], ["Ru", 5.33, 15.125, 23.533], ["Ru", 3.197, 13.578, 23.656], ["Ru", 7.46, 13.578, 23.656], ["Ru", 1.067, 10.489, 23.918], ["Ru", 5.33, 10.489, 23.918], ["Ru", 3.198, 8.94, 24.044], ["Ru", 7.46, 8.94, 24.044], ["Ru", 5.33, 5.856, 24.303], ["Ru", 1.068, 5.856, 24.303], ["Ru", 7.46, 4.307, 24.436], ["Ru", 3.198, 4.307, 24.436], ["Ru", 1.067, 1.22, 24.689], ["Ru", 5.33, 1.22, 24.689], ["Ru", 7.46, 16.004, 24.824], ["Ru", 3.198, 16.004, 24.824]], "upper_crystal": {"fills_the_heights_above_A": 24.947, "vectors_A": [[-4.2624, 0.0, 0.0], [0.0, -16.3365, 0.0], [0.0, -4.636, 0.3859]], "atoms_A": [["Ru", 7.461, 13.578, 23.661], ["Ru", 5.33, 12.919, 25.075]]}}, "run_times": ["r²SCAN relaxation of the bulk, in our DFT code (2 atoms): 11 s on 16 vCPUs (AMD EPYC).", "r²SCAN relaxation of the two strained crystals, in our DFT code (2 atoms): 19 s on one H200.", "search for the boundary's low forms, on the learned potentials NEP89, PET-MAD-XS and PET-MAD, 3 runs: 5,372 to 5,415 s each on 32 vCPUs (AMD EPYC).", "r²SCAN relaxation of a form of the boundary, in our DFT code, 5 runs (508 to 536 atoms): 33 to 43 s each on one H200.", "r²SCAN single points of the grains' perfect crystals, in our DFT code, 2 runs (2 atoms): 7 to 18 s each on one H200.", "r²SCAN single point of the bicrystal, in our DFT code, 2 runs (508 to 532 atoms): 250 to 270 s each on one H200.", "PBEsol relaxation of the bulk, in our DFT code (2 atoms): 8 s on 16 vCPUs (AMD EPYC).", "PBEsol single point of the bicrystal, in our DFT code (508 atoms): 111 s on one H200.", "PBEsol single points of the grains' perfect crystals, in our DFT code (2 atoms): 9 s on one H200.", "RPBE relaxation of the bulk, in our DFT code (2 atoms): 9 s on 16 vCPUs (AMD EPYC).", "RPBE single point of the bicrystal, in our DFT code (508 atoms): 109 s on one H200.", "RPBE single points of the grains' perfect crystals, in our DFT code (2 atoms): 15 s on one H200.", "r²SCAN transmission in our DFT code, 2 runs (566 to 578 atoms): 474 to 478 s each on one H200.", "PBEsol transmission in our DFT code (566 atoms): 437 s on one H200.", "LAK transmission in our DFT code (566 atoms): 623 s on one H200."]}